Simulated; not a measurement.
{"formula": "InAs", "space_group": "F-43m", "property": "point defect", "of": {"defect": "Si on As's site"}, "method": {"name": "HSE06 supercell at one k-point, with the atoms relaxed from where r²SCAN+rVV10 left them after a search in PBEsol, and corrected for its size, with r²SCAN+rVV10's changes of energy in a larger supercell of 128 atoms", "program": "VASP 6.6.1, with our DFT code for the band gap and the permittivities, our DFT code for the step to the valence-band top, and pydefect 0.10.1 for the correction", "known_error": "Only two deep acceptors' levels were checked, which were 0.06 and 0.13 eV deeper than measured; those tests had no larger supercell and no relaxation in the hybrid. This method failed a later check on impurities in Ge, which was that check's only host with a gap under 1 eV. It missed 9 of 19 measured levels, and we allowed at most a fifth. With each missed one put at a band edge, it was off by 31% of the gap on average, and a guess of mid-gap by 24%. That leaves out 11 more, which it hadn't settled or hadn't been run for. Any check of this hybrid's levels against measurement, here or in the notes, used r²SCAN's step from the supercell's highest filled level to the valence-band top. None was repeated with the hybrid's own step, which is used here. That step is calculated in our DFT code, and is taken to be the same in VASP."}, "notes": ["Only the nearest neighbours are listed, so longer bonds may be left out."], "caution": "Some of these results are doubtful; see the notes after them.", "values": {"host_band_gap_eV": 0.43, "stable_charges": [0, -1], "transition_levels": [{"charges": "0/-1", "above_valence_band_eV": null, "below_conduction_band_eV": null}]}, "structure": {"cell": {"a": 6.082}, "sites": [["In", "4a", 0, 0, 0], ["As", "4c", 0.25, 0.25, 0.25]], "relaxed_in": "r²SCAN+rVV10", "starting_structure": "a measured one from the Crystallography Open Database"}, "ground_state": {"method": "r²SCAN+rVV10", "program": "our DFT code", "energy_above_hull_meV_per_atom": 0, "magnetic_order": "none"}, "notes_on_the_results": {"notes": ["Charges from +1 to −1 were calculated, in a supercell of 54 atoms whose images lie 12.9 Å apart. There, at one mean-value k-point, away from Γ, VASP relaxed ten defect structures with PBEsol, and then, with r²SCAN+rVV10, the best at each charge that the defect held. A relaxation stops, often at its first step in the second functional, once it is predicted to gain under 4 meV more in the first or 8 meV in the second, and that gain is counted. One that runs out of steps may have up to 50 meV left. The size correction (after Kumagai and Oba) uses a static permittivity of 14.9, from our DFT code's perturbation theory with r²SCAN. That functional gives this crystal a direct gap of only 0.15 eV, so the permittivity is a rough one, from a coarse k-mesh that avoids the points of high symmetry.", "VASP then relaxed the perfect cell and three of the defect's structures in HSE06, on the same lattice but without dispersion forces. The perfect cell's atoms hardly moved. The valence-band top is the perfect cell's highest level, moved by HSE06's own step from its k-point to the true top, and the gap of 0.4 eV is HSE06's by our DFT code. The step from the perfect cell's highest filled level to the valence-band top is 0.16 eV, by two HSE06 runs in our DFT code on r²SCAN+rVV10's structures: the perfect supercell at its one k-point, and the crystal's own cell on a k-mesh. Having only one k-point shifts that level, usually downwards through the exact exchange, and counting the step from it cancels that error.", "A carrier is widely spread in the hybrid. In so small a cell its exchange with itself and the size correction then make its level too deep, so that isn't settled. In our tests such acceptors came out 0.15 to 0.35 eV deeper than measured.", "With r²SCAN+rVV10, VASP also relaxed the states that are stable or nearly so in a larger supercell, of 128 atoms whose images lie 17.2 Å apart, and corrected them likewise. That changed their energies by −0.01 eV at −1. HSE06 wasn't run in that cell, and its energies at those charges are given the same changes.", "As the Fermi level rises through the gap, the defect's charge goes from 0 to −1. (0/−1) isn't settled, and came out 0.18 eV above the valence-band top and 0.24 eV below the conduction-band bottom. No positive state was found to be stable in the gap.", "Counting from the valence-band top, the study from r²SCAN+rVV10's energies, in the same gap, has (0/−1) shallow, about 0.023 eV from the valence-band top by a hydrogen-like model.", "At a charge of −1, it has 4 In at 2.55 Å, where As had 4 In at 2.63 Å. At a charge of 0, with one unpaired electron and 31% of the atoms' spin on one Si and two As, it has 4 In at 2.55 to 2.59 Å, where As had 4 In at 2.63 Å.", "At a charge of +1 it can rearrange, but the best such structure that was found misses being stable by 0.72 eV where it comes nearest: it has 1 As at 2.54 Å and 4 In at 2.57 to 2.89 Å, where As had 4 In at 2.63 Å, and lies 0.8 Å off the site, and one As atom has moved 1.1 Å towards the defect's site.", "The defect's own relaxation in HSE06 gained 0.02 eV at +1, 0.01 eV at 0 and 0.00 eV at −1. At a charge of 0 a carrier has a wide orbital, which in so small a cell gains up to 0.09 eV too much by exchange with itself, so it may be bound that much less.", "The following capture's numbers are only for information, and aren't settled, since its level isn't. At a charge of 0 the defect can capture an electron from the conduction-band bottom, which frees 0.24 eV. The atoms then move, by 1.4 amu^½ Å in mass-weighted distance, and give 0.08 eV to phonons, so the emission peaks at 0.17 eV. Of that relaxation, 0.03 eV is the correction for the cell's size, mostly for the ions' polarisation beyond it. The motion and its forces are only those within the cell. They relax too little within the cell for the phonons' energy to be told from noise, but by a classical estimate the band is 0.15 eV wide at half its height at 300 K. As it came, that energy is 27 meV, for a Huang–Rhys factor of 2.8, which is only for information. The two states' parabolas cross 0.09 eV up, which is the classical barrier to capture without light. Any error in HSE06's gap passes into these energies.", "The functionals r²SCAN+rVV10, HSE06 and DD-RSH-CAM agree that this defect can turn negative (an acceptor level), and that it is stable at a charge of 0 and −1. A level counts here however deep it is, and needn't dope the crystal. No level has a value in two of them. These results aren't independent: each hybrid starts from r²SCAN+rVV10's structures and spins and tries no other charge, and r²SCAN+rVV10 takes HSE06's band edges.", "The remaining notes are on the crystal's structure and ground state.", "In r²SCAN+rVV10, a gap as narrow as this crystal's is often half the real one, or less."]}, "run_times": {"this_property": ["Our DFT code, r²SCAN single point, 2 runs (2 atoms): 2 s (6×6×6 k-mesh) and 6 s (9×9×9 k-mesh) on 4 vCPUs (AMD EPYC 9R45).", "Our DFT code, r²SCAN single point with band energies, 4 runs (2 atoms, 7×7×7 k-mesh): from 3 s (bands at 2 k-points) to 5 s (bands at 4 k-points) on 4 vCPUs, summing to 16 s.", "Our DFT code, HSE06 single point with band energies, 2 runs (2 atoms, 7×7×7 k-mesh): 5 s (bands at 1 k-point) and 17 s (bands at 2 k-points) on 16 vCPUs (AMD EPYC).", "Our DFT code, r²SCAN DFPT permittivity and Born charges with their ground state (2 atoms, 5×5×5 k-mesh): 16 s on 4 vCPUs (Intel Xeon Platinum 8488C).", "Our DFT code, r²SCAN DFPT Γ-point phonons with their ground state (2 atoms, 5×5×5 k-mesh): 31 s on 4 vCPUs (Intel Xeon Platinum 8259CL).", "pydefect, finite-size charge corrections, 15 runs: 2 to 4 s each on 4 vCPUs, summing to 33 s.", "Our DFT code, HSE06 single point of the perfect supercell for the step to the valence-band top (54 atoms, 1 k-point): 71 s on 16 vCPUs (Intel Xeon).", "Our DFT code, HSE06 single point with band edges for the step to the valence-band top (2 atoms, 392 k-points): 26 s on 16 vCPUs (Intel Xeon).", "Its runs, timed or not, include those on the perfect crystal, and the semilocal search for the defect's structures."]}}